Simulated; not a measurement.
{"formula": "SrGeTeO6", "space_group": "P312", "property": "electric field gradients and quadrupole couplings", "method": {"name": "r²SCAN", "program": "dft", "known_error": "In our tests on 74 crystals, 83 quadrupole couplings of various elements lay typically 10% from the measured ones, and within 25% four times in five, though small ones can be far off."}, "notes": ["The gradients are for atoms at rest. Vzz is the tensor's principal value of largest size. A coupling is the size of eQVzz/h, for the isotope's tabulated quadrupole moment Q (Stone, IAEA, INDC(NDS)-0833, 2021).", "Spin–orbit coupling is left out, which can move the gradients at and beside Te. In our tests it moved some heavy elements' by next to nothing, and Bi's in Bi₂Se₃ by over half.", "The remaining notes are on the crystal's structure and ground state.", "The gap in r²SCAN is typically 20 to 30% too narrow, by our tests."], "caution": "Some of these results are doubtful; see the notes after them.", "values": {"sites": {"Sr": {"Vzz_1e21_V_per_m2": -5.89, "asymmetry": 0.0, "isotope": "87Sr", "quadrupole_coupling_size_MHz": 43.5, "highest_NQR_line_MHz": 7.24}, "Ge": {"Vzz_1e21_V_per_m2": 1.16, "asymmetry": 0.0, "isotope": "73Ge", "quadrupole_coupling_size_MHz": 5.52, "highest_NQR_line_MHz": 0.919}, "Te": {"Vzz_1e21_V_per_m2": 2.92, "asymmetry": 0.0}, "O": {"Vzz_1e21_V_per_m2": 10.1, "asymmetry": 0.85, "Vzz_axis": "at 57° to its shortest bond (to Ge)", "isotope": "17O", "quadrupole_coupling_size_MHz": 6.23, "highest_NQR_line_MHz": 1.69}}}, "structure": {"cell": {"a": 5.079, "c": 5.44}, "sites": [["Sr", "1a", 0, 0, 0], ["Ge", "1d", "1/3", "2/3", 0.5], ["Te", "1f", "2/3", "1/3", 0.5], ["O", "6l", 0.004, 0.3823, 0.6977]], "relaxed_in": "r²SCAN", "starting_structure": "a measured one from the Crystallography Open Database"}, "ground_state": {"method": "r²SCAN", "program": "dft", "energy_above_hull_meV_per_atom": 0, "magnetic_order": "none"}, "notes_on_the_results": {"notes": ["By Löwdin's projections, O's p orbital along the axis of Vzz holds 1.50 electrons, and the two across it 1.77 each on average. These counts move charge from anions to cations, so they compare only between sites with like neighbours, and to about 0.03 electron. They can explain a change of tens of percent in a gradient, but no smaller one.", "Where the asymmetry is near 1, Vzz's sign and axis say little."]}, "run_times": {"this_property": ["r²SCAN single point with electric field gradients (9 atoms, 448 k-points): 12 s on 4 vCPUs (AMD EPYC).", "r²SCAN single point (9 atoms, 448 k-points): 16 s on 4 vCPUs (AMD EPYC).", "Together these used 1.9 vCPU-minutes."]}}